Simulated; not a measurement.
{"formula": "Sr8RhSi2O14", "space_group": "C2", "property": "piezoelectric response", "method": {"name": "r²SCAN, from the Berry phases and stresses of strained cells, the Born charges and the vibrations at Γ, at 0 K, with those charges from Berry phases, and with the electronic permittivity in HSE06, in its magnetic order and averaged over that order's domains", "program": "dft", "known_error": "In our tests of r²SCAN on three crystals like wurtzite, d₃₃ was 2 to 20% from the measured one, and a soft crystal's coefficients, or those whose electrons' and atoms' parts largely cancel, can be much further off; none of those tests was on a magnet."}, "notes": ["The coefficients are the independent ones of one structural domain, in Voigt's notation, with x along a and y in the plane of a and b. e is for a held strain, and d for a free crystal. Both change sign in the inverted crystal.", "The remaining notes are on the crystal's structure and ground state.", "r²SCAN can choose the wrong magnetic order, or give one to a crystal that really has none."], "caution": "Some of these results are doubtful; see the notes after them.", "values": {"largest_longitudinal_e_C_per_m2": null, "largest_longitudinal_d_pC_per_N": null, "largest_shear_d_pC_per_N": null, "size_of_hydrostatic_d_pC_per_N": null, "largest_longitudinal_g_mV_m_per_N": null, "largest_thickness_coupling_k2_percent": null, "largest_shear_thickness_coupling_k2_percent": null, "largest_clamped_film_e31f_C_per_m2": null, "largest_harvesting_figure_GPa": null, "e_C_per_m2": null, "d_pC_per_N": null}, "structure": {"cell": {"a": 18.877, "b": 5.698, "c": 7.205, "beta": 110.23}, "sites": [["Sr", "4c", 0.0236, 0, 0.7987], ["Sr", "4c", 0.0908, 0.4817, 0.4563], ["Sr", "4c", 0.1654, 0.4992, 0.9897], ["Sr", "4c", 0.1849, 0.9949, 0.2896], ["Rh", "2a", 0, 0.501, 0], ["Si", "4c", 0.1737, 0.9726, 0.7063], ["O", "4c", 0.0386, 0.5042, 0.7549], ["O", "4c", 0.0775, 0.2596, 0.1345], ["O", "4c", 0.0773, 0.7383, 0.1336], ["O", "4c", 0.0908, 0.0212, 0.5383], ["O", "4c", 0.1742, 0.0292, 0.9283], ["O", "4c", 0.1965, 0.697, 0.6997], ["O", "4c", 0.2364, 0.1366, 0.6587]], "relaxed_in": "r²SCAN", "starting_structure": "a guess, made by putting other elements into another crystal's structure, and relaxing or resizing it with learned potentials"}, "ground_state": {"method": "r²SCAN", "program": "dft", "energy_above_hull_meV_per_atom": 1, "magnetic_order": "antiferromagnetic"}, "notes_on_the_results": {"notes": ["Perturbation theory here doesn't take r²SCAN with spin, so the electronic permittivity, on which k² and g rest in part, is HSE06's. In our tests HSE06's electronic permittivity was 5% below the measured one in MnO, and 7 to 25% below PBEsol+U's in four oxides. A soft polar vibration may need a finer k-mesh than this calculation has, so the values are less certain than usual.", "The numbers that follow are only as calculated, and are too unsure to count as results. A small error in the forces would change the coefficients e by more than a quarter, mostly through the vibration at 47 cm⁻¹. That vibration's kinetic energy is 50% Sr and 43% O. A soft polar vibration may need a finer k-mesh than is used for a cell of this size, so the error allowed for is 3 times the usual one.", "Piezoelectric stress coefficients, with x along a and y in the plane of a and b: e₁₄ = 0.64, e₁₆ = 0.22, e₂₁ = 0.08, e₂₂ = −0.41, e₂₃ = 0.70, e₂₅ = 0.48, e₃₄ = 0.13 and e₃₆ = 0.01 C/m². Strain coefficients, for a free crystal, as calculated but too unsure to count: d₁₄ = 19.6, d₁₆ = 3.4, d₂₁ = −2.5, d₂₂ = −7.2, d₂₃ = 10.2, d₂₅ = 17.0, d₃₄ = 4.0 and d₃₆ = 0.0 pC/N.", "Elastic constants, with the atoms free and no field: C₁₁ = 169, C₁₂ = 65.6, C₁₃ = 69.8, C₂₂ = 146, C₂₃ = 64.1, C₃₃ = 152, C₄₄ = 32.2, C₅₅ = 42.1, C₆₆ = 55.8, C₁₅ = 15.8, C₂₅ = 9.2, C₃₅ = −12.5 and C₄₆ = 1.6 GPa.", "The longitudinal e is largest in size along (x, y, z) = (0.53, 0.53, 0.66), at +0.66 C/m². Of that, −0.07 comes from the electrons with the atoms held, and +0.73 from the atoms' shifts.", "The coupling k² of a plate's longitudinal thickness vibration is too unsure to count as a result, since a strain or a vibration is so soft that a small error in its stiffness would change it by more than a quarter. A shear thickness vibration's k² is too unsure to count as a result, since a small error in the forces would change it by more than a quarter.", "In a film that its substrate holds in the plane, the transverse coefficient e₃₁,f, which is the charge on its faces for a stretch in the plane, is up to 1.17 C/m² in size, with the film's normal along b. With that normal, e₃₁,f is +1.17 C/m² for a stretch along (x, y, z) = (0.49, 0.00, 0.87), against −0.02 for one across that. Of the +1.17, −0.17 comes from the electrons with the atoms held, and +1.34 from the atoms' shifts. The harvesting figure e₃₁,f²/ε is up to 9.5 GPa, with the normal along b.", "The strain coefficients d are too unsure to count one by one, since together they would change by more than a quarter with C₁₁, C₂₂, … C₆₆ each 1 GPa stiffer and the vibrations stiffer by their likely error. Most of that change comes from the vibrations, the lowest of which is at 47 cm⁻¹. So stiffened, the largest longitudinal d would be 5.7 pC/N, a plate's largest voltage coefficient g would be 48.5 mV m/N and the largest shear coefficient would be 13.7 pC/N. The hydrostatic coefficient, which is the polarisation that an equal pressure on all sides gives, is less sensitive, and is 0.5 pC/N in size. For a field along the polar axis, in whichever sense gives the larger result, the least of the three principal strain coefficients is −7.2 pC/N.", "Those oversensitive figures came out as follows: the longitudinal k² 2.1%, the shear k² 7.7%, the largest longitudinal d 9.3 pC/N, a plate's largest g 69.7 mV m/N and the largest shear coefficient 21.6 pC/N.", "For comparison, the crystal was relaxed again and calculated wholly in PBEsol, with a U of 3.5 eV on Rh. Its volume there is 1.8% smaller. Its gap on the k-mesh is then 0.94 eV. That gives a largest longitudinal e of 0.58 C/m² and d of 8.4 pC/N. That relaxation, and any run in PBEsol with phonons or Berry phases, count in this record's times, but not in its values.", "The remaining notes are on the crystal's structure and ground state.", "Without a U, the gap in r²SCAN of a compound with moments on an open d shell can be several times too narrow.", "The ground state leaves out spin–orbit coupling, which is strong on Rh, and can change or remove the moments, and with them the order and any gap."]}, "run_times": {"this_property": ["r²SCAN finite-difference Γ-point phonons with their ground state (50 atoms, 60 k-points, spin-polarised): 3.7 h on 16 vCPUs (AMD EPYC).", "r²SCAN single point with Berry-phase polarisation, 164 runs (50 atoms, spin-polarised): from 2.0 min to 5.0 min (both of those: 80 k-points) on 16 vCPUs (AMD EPYC), summing to 8.9 h.", "HSE06 single point (50 atoms, 18 k-points, spin-polarised): 3.0 min on 16 vCPUs (AMD EPYC).", "HSE06 DFPT permittivity and Born charges with their ground state (50 atoms, 18 k-points, further k-points of its own for the field's response, spin-polarised): 32 min on 32 vCPUs (AMD EPYC).", "PBEsol+U single point, 3 runs (50 atoms, spin-polarised): from 39 s (18 k-points) to 85 s (64 k-points) on 16 vCPUs (AMD EPYC), summing to 2.8 min.", "PBEsol+U search for the lowest filling of the orbitals (50 atoms, 6 k-points, spin-polarised, light settings): 4.9 min on 4 vCPUs (AMD EPYC).", "PBEsol+U relaxation (50 atoms, 36 k-points, spin-polarised, 6 steps): 1.9 min on 16 vCPUs (AMD EPYC).", "PBEsol+U single point with band energies, 2 runs (50 atoms, 64 k-points, spin-polarised): 3.6 min (bands at 60 k-points) and 6.0 min (bands at 110 k-points) on 16 vCPUs (AMD EPYC).", "PBEsol+U DFPT Γ-point phonons, permittivity and Born charges with their ground state (50 atoms, 36 k-points, further k-points of its own for the field's response, spin-polarised): 38 min on 16 vCPUs (AMD EPYC).", "PBEsol+U single point with Berry-phase polarisation, 13 runs (50 atoms, 140 k-points, spin-polarised): 3.1 to 3.8 min each on 16 vCPUs (AMD EPYC), summing to 44 min.", "Together these used 245 vCPU-hours."]}}